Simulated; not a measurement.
{"formula": "Mg2NiSbO6", "space_group": "P2_1/m", "property": "a calculation that gave no result", "of": {"calculation": "magnetocrystalline anisotropy", "settings": {"functional": "r2SCAN", "self-consistent": false}}, "method": {"name": "magnetocrystalline anisotropy, for the crystal as relaxed in r²SCAN+U (U = 2.4 eV on Ni)", "program": "dft"}, "notes": ["The remaining notes are on the crystal's structure and ground state.", "In our tests on oxides, the gap in r²SCAN with a U missed measured ones by 0.5 eV on average, and was about as often too wide as too narrow.", "r²SCAN+U can choose the wrong magnetic order, or give one to a crystal that really has none."], "caution": "The crystal's structure or ground state is in some doubt; see the notes after the results.", "structure": {"cell": {"a": 5.181, "b": 7.408, "c": 5.278, "beta": 94.21}, "sites": [["Mg", "2e", 0.025, 0.25, 0.5732], ["Mg", "2e", 0.5248, 0.25, 0.0314], ["Ni", "2a", 0, 0, 0], ["Sb", "2d", 0.5, 0, 0.5], ["O", "2e", 0.6329, 0.25, 0.4228], ["O", "2e", 0.8868, 0.25, 0.9276], ["O", "4f", 0.1678, 0.0626, 0.3176], ["O", "4f", 0.3342, 0.0696, 0.804]], "relaxed_in": "r²SCAN+U (U = 2.4 eV on Ni)", "starting_structure": "a calculated one from the Alexandria database"}, "ground_state": {"method": "r²SCAN+U", "program": "dft", "energy_above_hull_meV_per_atom": 128, "magnetic_order": "ferromagnetic", "kind_of_order_is_decided_in_this_method": false}, "notes_on_the_results": {"notes": ["The anisotropy is not settled, since second variation couldn't be solved, and self-consistent runs alone aren't made for an order of so low a symmetry. The finest k-mesh has 84 points, with a smearing of 0.05 eV.", "The remaining notes are on the crystal's structure and ground state.", "The magnetic order is undecided, since the lowest states are too close to rank with confidence.", "The gap depends on the order: in r²SCAN+U and on the same k-points, another state, with opposed spins and no net moment, has a gap that is 0.07 eV wider."]}, "run_times": {"this_calculation": ["r²SCAN single point with force-theorem magnetic anisotropy, stopped by an error (20 atoms, 84 k-points, spin-polarised): 40 s on 16 vCPUs (AMD EPYC).", "r²SCAN single point (20 atoms, 84 k-points, spin-polarised): 25 s on 16 vCPUs (AMD EPYC).", "pymatgen, Ewald sums of magnetic dipoles: 1 s on 4 vCPUs (AMD EPYC).", "Together these used 17 vCPU-minutes."]}}